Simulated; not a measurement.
{"formula": "Sc2Ga3Al", "space_group": "Fmmm", "property": "orbital make-up of the electronic states", "method": {"name": "r²SCAN, with Löwdin's projections of the states", "program": "our DFT code", "known_error": "In our tests on 61 crystals, our DFT code and VASP agreed within 0.05 eV on a centre and 1 point on a share nine times in ten, but another choice of orbitals often changes a share by 10 to 60% of itself, and typically moves a centre by 0.1 eV, or by 0.3 for an early metal's d and 0.7 for a metal's p."}, "notes": ["Our DFT code projects the states on free atoms' orbitals, made orthogonal by Löwdin's method, and our own script averages over energy, so counts and shares are approximate.", "A shell's centre is the mean energy of the middle 80% of its filled states, over all its element's atoms, and its marks are the means around their 10% and 90% points. Its count includes its share of the bonds, so a formally empty shell has one too.", "Energies are from the Fermi level, and states are counted down to −17 eV. A shell may have gaps between its marks, so its centre is a mean and needn't be a level. Weight in a distant band can pull a mark far out, and the centre too.", "Densities of states are of both spins, and are converged to about 5%, except beside narrow peaks and in dips. Those at the Fermi level are averaged over about 0.1 eV, so beside a steep edge they take in its tail.", "The rest of the states lies in shells that aren't named, such as most elements' outer s, or in no orbital, as between the atoms. Most metals' empty p shells aren't projected on, so their neighbours' counts and shares take in part of that weight.", "The d shell of Sc is wide enough to take in part of the neighbours' states, so its weight in the filled states and at the Fermi level can be too high."], "structure": {"cell": {"a": 6.531, "b": 8.642, "c": 14.953}, "sites": [["Sc", "8f", 0.25, 0.25, 0.25], ["Sc", "8g", 0.2476, 0, 0], ["Ga", "8i", 0, 0, 0.1663], ["Ga", "16m", 0, 0.2499, 0.4169], ["Al", "8i", 0, 0, 0.3335]], "relaxed_in": "r²SCAN", "starting_structure": "a calculated one from the Alexandria database"}, "values": {"filled_shells": {"Sc 3d": {"electrons_per_atom": 2.0, "centre_eV": -1.91, "lower_mark_eV": -6.1, "upper_mark_eV": -0.3}, "Ga 4s": {"electrons_per_atom": 1.0, "centre_eV": -7.48, "lower_mark_eV": -9.9, "upper_mark_eV": -3.4}, "Ga 4p": {"electrons_per_atom": 2.4, "centre_eV": -3.56, "lower_mark_eV": -7.9, "upper_mark_eV": -1.0}, "Al 3p": {"electrons_per_atom": 2.2, "centre_eV": -3.64, "lower_mark_eV": -8.3, "upper_mark_eV": -0.9}}, "states_at_the_fermi_level_per_eV_per_atom": 0.36, "mean_states_per_eV_per_atom_in_ranges_from_the_fermi_level": {"−1.5 to 0 eV": 0.42, "−0.3 to 0 eV": 0.36, "0 to 0.3 eV": 0.34, "0 to 1.5 eV": 0.47}, "shares_at_the_fermi_level_percent": {"Sc 3d": 61, "Ga 4p": 22, "Al 3p": 8, "Ga 4s": 4, "the rest": 5}, "states_at_the_fermi_level_per_eV_per_atom_of_its_element": {"Sc 3d": 0.66, "Ga 4s": 0.029, "Ga 4p": 0.16, "Al 3p": 0.18}}, "ground_state": {"method": "r²SCAN", "program": "our DFT code", "energy_above_hull_meV_per_atom": 16, "magnetic_order": "none"}, "notes_on_the_results": {"notes": ["Within 1.5 eV of the Fermi level the density of states, per eV and atom and averaged over about 0.1 eV, is highest (1.00) at the upper end of that range. Within 1.5 eV of the Fermi level it is lowest (0.29) at +0.40 eV."]}, "run_times": {"this_property": ["Our DFT code, r²SCAN single point with density of states (12 atoms, 7×7×7 k-mesh, 14×14×14 k-mesh for the density of states): 61 s on 16 vCPUs (AMD EPYC)."]}}